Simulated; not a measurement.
{"formula": "SrCaAgSi3", "space_group": "Fmmm", "property": "Bader charges", "method": {"name": "r²SCAN, with Bader's analysis of the density", "program": "our DFT code", "known_error": "In our tests on over 100 crystals, our DFT code's and VASP's mean charges of an element differed by 0.01 e in the median, and by about 0.3 e at most, in perchlorates, where our DFT code's match a calculation with all the electrons."}, "notes": ["Sites are numbered by element in the order of the structure's list, and are given only where an element's atoms differ by 0.05 e or more.", "A Bader charge is not an oxidation state: in a salt it's usually smaller, and in an alloy it also counts how the atoms share the space.", "Our own script averages the atoms' charges, and gives any maximum of the density on a bond between two like atoms of a non-metal or metalloid to those atoms.", "Electrons between the atoms, as in an electride, count as an atom's unless the density has a maximum there."], "structure": {"cell": {"a": 8.377, "b": 8.966, "c": 14.529}, "sites": [["Sr", "8f", 0.25, 0.25, 0.25], ["Ca", "8h", 0, 0.2452, 0], ["Ag", "8i", 0, 0, 0.3353], ["Si", "8i", 0, 0, 0.1603], ["Si", "16n", 0.2438, 0, 0.0798]], "relaxed_in": "r²SCAN", "starting_structure": "a calculated one from the Open Quantum Materials Database"}, "values": {"mean_charges_e": {"Sr": 1.39, "Ca": 1.42, "Ag": -0.73, "Si": -0.69}, "charges_of_unlike_sites_e": {"Si1": -0.76, "Si2": -0.66}, "mean_basin_volumes_Å3": {"Sr": 19.1, "Ca": 14.8, "Ag": 26.1, "Si": 25.5}}, "ground_state": {"method": "r²SCAN", "program": "our DFT code", "energy_above_hull_meV_per_atom": 9, "magnetic_order": "none"}, "run_times": {"this_property": ["Our DFT code, r²SCAN single point with Bader charges (12 atoms, 360 k-points): 7 s on 16 vCPUs (AMD EPYC)."]}}